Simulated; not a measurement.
{"formula": "KAgInF6", "space_group": "C2", "property": "refractive index and optical absorption", "method": {"name": "r²SCAN by independent particles, moved to HSE06's gap, without excitons, local fields, phonons or spin–orbit coupling", "program": "dft", "known_error": "We have no test on magnets, and in our tests on 54 other crystals with direct gaps over 1.2 eV, it missed the refractive index measured below the gap by 3% on average."}, "notes": ["Spin–orbit coupling, which is left out, may change the gap and this spectrum.", "The onsets share the error of HSE06's gap. We have no test on such magnets, and in our tests on 44 magnetic insulators of 3d metals HSE06 missed the measured gap by 0.7 eV on average.", "Coordinates of k are in the reciprocal axes of the conventional cell.", "The remaining notes are on the crystal's structure and ground state.", "r²SCAN can choose the wrong magnetic order, or give one to a crystal that really has none."], "caution": "Some of these results are doubtful; see the notes after them.", "values": {"refractive_index_at_long_wavelengths": 1.48, "electronic_permittivity": 2.19, "refractive_index_at_589_nm": 1.5, "refractive_index_at_589_nm_by_polarisation": {"at 36° from c": 1.42, "at 38° from a": 1.52, "along b": 1.56}, "birefringence_at_long_wavelengths": 0.124, "birefringence_at_589_nm": 0.146, "abbe_number": 23, "onset_of_direct_absorption_at_1_per_μm_eV": 2.89, "onset_above_band_gap_eV": 0.05, "onset_of_direct_absorption_at_10_per_μm_eV": 4.73, "direct_absorption_at_589_nm_per_μm": 0, "efficiency_of_an_ideal_solar_cell_0.5_μm_thick_by_direct_absorption_percent": 2.3}, "structure": {"cell": {"a": 5.968, "b": 9.702, "c": 5.511, "beta": 92.08}, "sites": [["K", "2a", 0, 0, 0], ["Ag", "2b", 0, 0.6733, 0.5], ["In", "2b", 0, 0.3339, 0.5], ["F", "4c", 0.1353, 0.5033, 0.6985], ["F", "4c", 0.1549, 0.1986, 0.7322], ["F", "4c", 0.1949, 0.8268, 0.6867]], "relaxed_in": "r²SCAN", "starting_structure": "a calculated one from the Alexandria database"}, "ground_state": {"method": "r²SCAN", "program": "dft", "energy_above_hull_meV_per_atom": 52, "magnetic_order": "ferromagnetic", "kind_of_order_is_decided_in_this_method": false}, "notes_on_the_results": {"notes": ["Every transition is moved up by 1.82 eV, which makes the least direct gap 2.88 eV, as in HSE06. The band gap in HSE06 is 2.84 eV, and without phonons nothing is absorbed between the two.", "The transition across r²SCAN's least direct gap, at the zone-boundary point k = (0, 1, 0.5), is weak: its Kane energy 2|p|²/m is 0.01 eV, as a mean over polarisations. No transition at that point up to 3.0 eV higher has a mean Kane energy of 1 eV.", "Some polarisation reaches 1 per μm at 2.88 eV, but from 3.10 to 4.00 eV none does, and only at 6.73 eV do they all. The first polarisation lies at 4° from a and the last at 26° from c, 58° apart. In between, the strongest absorption falls back to 0.00 per μm, at 3.24 eV.", "Up to 10 eV, the mean ε₂, smoothed by 0.1 eV, has peaks of 0.75 at 4.8 eV, 1.9 at 5.5 eV and 1.3 at 6.2 eV.", "Sunlight (AM1.5G) offers 2.8 mA/cm² above the band gap of 2.84 eV, of which a film 500 nm thick on a mirror, with no reflection at its front, absorbs 1.0. With only the radiative loss of a perfect absorber with that gap, a film's efficiency would be 2.3%. That is as uncertain as the absorption near the edge.", "The shift exceeds the gap that it corrects, so the strength of the absorption near the edge is uncertain. Where that absorption is strong, the index is uncertain too, even at long wavelengths. In a magnet one shift for all transitions is crude, and those within an ion's own shell, which colour many such crystals, are missing.", "A weaker band lies below the main absorption, and the onset at 1 per μm may be either's.", "The remaining notes are on the crystal's structure and ground state.", "The magnetic order is undecided, since the lowest states are too close to rank with confidence.", "Without a U, the gap in r²SCAN of a compound with moments on an open d shell can be several times too narrow."]}, "run_times": {"this_property": ["HSE06 single point with band energies (9 atoms, 60 k-points, bands at 4 k-points, spin-polarised): 63 s on 16 vCPUs (Intel Xeon).", "r²SCAN single point with independent-particle optics (9 atoms, 240 k-points, 120-point k-mesh for the optics, 75 bands, k·p interpolation between the k-points, spin-polarised): 46 s on 16 vCPUs (Intel Xeon).", "r²SCAN single point with independent-particle optics (9 atoms, 240 k-points, 1 k-point for the optics, 13 empty bands, spin-polarised): 34 s on 16 vCPUs (Intel Xeon).", "Together these used 38 vCPU-minutes."]}}